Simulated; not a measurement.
{"formula": "CsNa2Be6(BO3)5", "space_group": "C2", "property": "Seebeck coefficient against doping and temperature", "of": {"carriers": "holes"}, "method": {"name": "Boltzmann equation at a constant relaxation time, on HSE06's bands with spin–orbit coupling, as our own script fitted them to its levels and r²SCAN's", "program": "The DFT code and BoltzTraP2 26.3.1", "known_error": "In our only tests with gaps over 1 eV in r²SCAN, on three oxides and TiCoSb, whose gaps reach 2.2 eV, it fell short of all 14 measured coefficients, typically by a third. Our checks add no k-points between the lines that a note describes, so a value can occasionally be off by several times what they show, above all where many bands cross near an edge, as in a supercell."}, "notes": ["Each mass is that of one parabolic band with as many holes and the same conductivity or Seebeck coefficient.", "The values without an axis are for grains of all orientations side by side. In so low a symmetry the axes are the conductivity's principal ones, which are found anew at each doping and temperature.", "While one sign of carrier conducts, the coefficient depends on how the relaxation time changes with energy, and not on its length. The second set of values has scattering in proportion to the density of states, which in doped crystals missed measurements by more, nearly always falling short, and sometimes had the wrong sign.", "Doping only moves the Fermi level in the static crystal's bands, which is crude at 10²¹ per cm³. Phonon drag and polarons are left out, and whether the crystal can be so doped or so heated isn't calculated.", "The remaining notes are on the crystal's structure and ground state.", "The gap in r²SCAN is typically 20 to 30% too narrow, by our tests."], "caution": "Some of these results are doubtful; see the notes after them.", "values": {"net_doping_per_cm3": [1e+18, 1e+19, 1e+20, 1e+21], "seebeck_coefficient_microvolt_per_K": {"300 K": [732, 534, 337, 152], "600 K": [812, 614, 416, 220], "900 K": [846, 648, 450, 252]}, "seebeck_coefficient_with_scattering_by_density_of_states_microvolt_per_K": {"300 K": [670, 472, 275, 93], "600 K": [774, 576, 378, 188], "900 K": [827, 628, 430, 236]}, "seebeck_coefficient_by_axis_microvolt_per_K": {"best conducting": {"300 K": [734, 536, 339, 154], "600 K": [807, 608, 410, 214], "900 K": [838, 639, 441, 242]}, "second": {"300 K": [726, 528, 330, 140], "600 K": [809, 611, 413, 219], "900 K": [847, 649, 451, 254]}, "third": {"300 K": [734, 536, 340, 159], "600 K": [839, 640, 443, 251], "900 K": [878, 680, 481, 284]}}, "conductivity_over_relaxation_time_1e18_per_ohm_m_s": {"300 K": [0.0027, 0.026, 0.26, 2.1], "600 K": [0.0015, 0.015, 0.15, 1.3], "900 K": [0.0011, 0.011, 0.11, 1.1]}, "conductivity_over_relaxation_time_by_axis_1e18_per_ohm_m_s": {"best conducting": {"300 K": [0.0051, 0.051, 0.5, 4.0], "600 K": [0.0029, 0.029, 0.28, 2.6], "900 K": [0.0021, 0.021, 0.21, 1.9]}, "second": {"300 K": [0.0018, 0.018, 0.18, 1.4], "600 K": [0.00097, 0.0097, 0.096, 0.86], "900 K": [0.00073, 0.0072, 0.072, 0.68]}, "third": {"300 K": [0.001, 0.01, 0.099, 0.78], "600 K": [0.00064, 0.0064, 0.064, 0.6], "900 K": [0.00056, 0.0056, 0.055, 0.54]}}, "fermi_level_below_the_valence_band_top_eV": {"300 K": [-0.17, -0.11, -0.05, 0.02], "600 K": [-0.4, -0.28, -0.16, -0.03], "900 K": [-0.64, -0.46, -0.28, -0.09]}, "conductivity_mass_in_electron_masses": {"300 K": [11, 11, 11, 14], "600 K": [19, 19, 19, 21], "900 K": [25, 25, 25, 27]}, "seebeck_mass_in_electron_masses": {"300 K": [6.4, 6.4, 6.4, 6.2], "600 K": [5.9, 5.9, 5.9, 5.7], "900 K": [5.1, 5.1, 5.1, 5.0]}, "highest_power_factor_over_relaxation_time_1e10_W_per_m_K2_s": {"300 K": 4.9, "600 K": 6.5, "900 K": 6.7}, "doping_at_that_power_factor_per_cm3": {"300 K": 7e+20, "600 K": 1e+21, "900 K": 1e+21}, "seebeck_coefficient_at_that_power_factor_microvolt_per_K": {"300 K": 184, "600 K": 220, "900 K": 252}, "gap_of_these_bands_eV": 6.19}, "structure": {"cell": {"a": 13.872, "b": 4.418, "c": 10.848, "beta": 103.19}, "sites": [["Cs", "2a", 0, 0.0036, 0], ["Na", "4c", 0.1859, 0.4817, 0.5412], ["Be", "4c", 0.0125, 0.4754, 0.6346], ["Be", "4c", 0.1423, 0.975, 0.7017], ["Be", "4c", 0.2426, 0.4783, 0.0777], ["B", "2b", 0, 0.9692, 0.5], ["B", "4c", 0.1619, 0.4763, 0.8357], ["B", "4c", 0.1661, 0.4908, 0.2758], ["O", "2b", 0, 0.2784, 0.5], ["O", "4c", 0.0538, 0.8116, 0.6011], ["O", "4c", 0.0886, 0.4959, 0.3325], ["O", "4c", 0.1096, 0.3217, 0.7313], ["O", "4c", 0.1553, 0.4941, 0.1478], ["O", "4c", 0.1636, 0.7857, 0.8346], ["O", "4c", 0.2116, 0.3196, 0.9394], ["O", "4c", 0.2386, 0.9826, 0.6422]], "relaxed_in": "r²SCAN", "starting_structure": "a measured one from the Crystallography Open Database"}, "ground_state": {"method": "r²SCAN", "program": "dft", "energy_above_hull_meV_per_atom": 7, "magnetic_order": "none"}, "notes_on_the_results": {"notes": ["The holes are so heavy that they may hop rather than move in bands, which the calculation assumes.", "The bands are r²SCAN's, corrected by a fit to HSE06's own levels at 37 k-points. Near the edges the fit misses a point that is left out of it by about 5 meV, on average.", "The bands have a gap of 6.19 eV, against a gap of 5.01 eV in r²SCAN with spin–orbit coupling.", "Within 0.3 eV of their top, the valence bands have maxima at Γ (one valley), at the zone-boundary point k = (0, 0, 0.5) (one valley, 0.12 eV lower) and at the zone-boundary point k = (1, 0, −0.5) (one valley, 0.28 eV lower). Here k is in the reciprocal axes of the conventional cell. Valleys with a barrier of under 15 meV between them count as one. Where two bands cross, the interpolation can make the crossing look like a valley.", "The sums count the calculated bands' states within 1.2 eV of the band edges, with BoltzTraP2's limit on the Fermi function's argument (fd._FD_XMAX) set to 60. For the second set, our script finds the mean squared velocity at each energy in bins of 0.005 meV, on up to eight randomly shifted k-meshes.", "BoltzTraP2 interpolated the bands from 370 k-points that symmetry leaves distinct, and misses further points near the edges by about 1 meV. The crystal's lattice planes lie up to 10.6 Å apart, so each k-point near a band edge was put on a line of 12 across the zone, at right angles to those planes. As a check, the sums were repeated with lines of half as many, and with a Fourier series that is smoother from one line to the next, each time with other random shifts. That changes the given tables of Seebeck coefficients and conductivities by 2% or less, with a coefficient's size taken as at least 86 μV/K and at most 500.", "The highest power factor is sought among the dopings of 10¹⁷ to 10²¹ per cm³ that give the coefficient the carriers' own sign, and leave the Fermi level within 0.5 eV of the gap. At 600 and 900 K it is still rising at one of those limits."]}, "run_times": {"this_property": ["r²SCAN+SOC single point with band energies, 4 runs (29 atoms, 30 k-points): from 17 s (bands at 7 k-points) to 49 s (bands at 65 k-points) on 16 vCPUs (AMD EPYC), summing to 2.3 min.", "Gaussian-process model of a hybrid's correction to the bands, 3 runs: 1 to 3 s each on 4 vCPUs (Intel Xeon), summing to 6 s.", "HSE06+SOC single point with band energies, 3 runs (29 atoms, 16 k-points, light settings): from 63 s to 2.8 min (both of those: bands at 9 k-points) on 32 vCPUs (AMD EPYC), summing to 6.0 min.", "r²SCAN+SOC single point with band energies, 3 runs (29 atoms, 30 k-points): from 93 s (bands at 92 k-points) to 3.7 min (bands at 91 k-points) on 16 vCPUs (Intel Xeon), summing to 8.5 min.", "BoltzTraP2, band interpolation and Boltzmann transport, 3 runs (29 atoms, 22 bands): from 24 s (232 irreducible k-points) to 29 s (370 irreducible k-points) on 4 vCPUs (AMD EPYC), summing to 79 s.", "BoltzTraP2, band interpolation and search for valleys (29 atoms, 22 bands, 102 irreducible k-points): 3 s on 4 vCPUs (AMD EPYC).", "Together these used 6.2 vCPU-hours."]}}